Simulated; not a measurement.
{"series": "OH on the dangling bonds in a stack of SiO₂ on Si(001)", "what_changes": "the site", "about": "These values are gathered from the members' own records, and the series may have further members that aren't given here. A pair of members is compared in the methods that have both. The methods disagree on it if two put it in opposite orders, each by more than any stated margin, and it's otherwise too close to tell if one is within that margin. Signs are counted likewise. A percentage is null where the mean size is within the margin. Agreement between methods doesn't show that they're right.", "quantities": [{"quantity": "the binding energy against the free atoms or radicals, in eV, with the Fermi level at mid-gap in Si", "methods_and_checks": ["Plane-wave PAW DFT, with waves that fade out about a cutoff of 510 eV and end at 561, the one k-point (¼, ¼, ¼) and 0.01 eV of Gaussian smearing. The meta-GGA r²SCAN and the screened hybrid HSE06 each relaxed all the atoms, at a fixed lattice. The learned potential PET-MAD proposed the forms. Each defect is in its lowest held charge, and a group such as OH is whole unless a note says otherwise. A layer's band edges are calculated apart, in the same functional on a k-mesh, and lined up by the potential at its inner atoms. They are the bulk material's, and lack a thin layer's confinement, though a monolayer's are those of the lone sheet. A crystal's have r²SCAN's shift from spin–orbit coupling, which nothing else has, and a glass's lie in the tails of its bands. Against 10 measured activation energies of H₂'s reaction with dangling bonds and of the H's loss, with zero-point terms, HSE06 was 0.35 eV off on average (16% of their size). That missed our marks, but beat predicting no change between like cases. The others' mean misses were: HISS 0.36 eV (17%), r²SCAN 0.39 eV (18%). At the Si and Ge of a channel, its barriers counted from H₂ in the gas were on average 0.33 eV too low (21%), and its energies to free an H atom 0.48 eV too high (18%). Some of the measured barriers count from H₂ dissolved in the oxide, which could move that first error by 0.1 eV (6%) either way. Those are all in Si, SiGe, SiC or SiO₂, and no other material's, passivant's or step's energy was checked. r²SCAN's anharmonic X–H stretches were on average 2.6% from 12 measured ones, some of them on free surfaces. That failed our check, as it did no better between like cases than predicting no change. Against 10 measured levels of dangling bonds at Si and SiC under SiO₂, HSE06 was 0.58 eV off on average (28% of the gap). That failed our check, as it did no better between like cases than predicting no change. On Si its +1/0 levels were on average 0.31 eV too low (28%), and its 0/−1 levels 0.13 eV too high (12%). On SiC those of a C adatom over a second-layer C, which may not be the measured centre, were 2.01 eV too high (62%). Against 46 measured levels of main-group defects in bulk crystals, placed in the middle of such stacks' channels, HSE06 gave a value for 43, and was 0.13 eV off on average (7% of the gap). That missed our marks, but beat predicting no change between like cases. Against 24 measured levels of transition metals placed likewise, HSE06 was 0.18 eV off on average (13% of the gap). That passed our check. Against 9 measured levels in insulators, which are less surely assigned, HSE06 gave a value for 7, and was 0.54 eV off on average (8% of the insulator's calculated gap), mostly too low. That missed our marks, but beat predicting no change between like cases. Against 36 measured valence offsets at insulators, HSE06 was 0.73 eV off on average (36% of their size), mostly too low. That missed our marks, but beat predicting no change between like cases. HSE06's isotropic hyperfine couplings were a median of 22% from 9 measured ones. That missed our marks, but beat predicting no change between like cases. For SiO₂ on Si(001), the HSE06 barrier for holes from Si into amorphous SiO₂, as a mean over its interfaces, is 0.74 eV (17%) under the median of 4 laboratories' measurements. For SiO₂ on Si(001), the HSE06 barrier for electrons from the valence edge of Si into amorphous SiO₂, as a mean over its interfaces, is 0.49 eV (12%) under the median of 2 laboratories' measurements."], "members": [{"member": "a dangling bond on O, backed by one Si, at H141, 3.7 Å into the amorphous SiO₂ from interface 1, Si(001) under SiO₂", "note": "At mid-gap HSE06 has the charge −1 when bare, and 0 with the passivant. The stack was built round an H atom at this site, so a larger passivant may have less room than one that was there as the insulator grew.", "HSE06": 0.78, "HISS": 0.75, "r²SCAN": 0.7}, {"member": "a dangling bond on Si, backed by three O, at H139, 3.1 Å into the amorphous SiO₂ from interface 1, Si(001) under SiO₂", "note": "The stack was built round an H atom at this site, so a larger passivant may have less room than one that was there as the insulator grew.", "HSE06": 6.12, "HISS": 6.25, "r²SCAN": 6.17}, {"member": "a dangling bond on Si, backed by three Si (a model of the Pb1 centre), at H136, 0.7 Å into the Si from interface 2, Si(001) under SiO₂", "note": "The stack was built round an H atom at this site, so a larger passivant may have less room than one that was there as the insulator grew.", "HSE06": 4.62, "HISS": 4.71, "r²SCAN": 4.71}, {"member": "a dangling bond on Si, backed by two Si and one O, at H133, 1.3 Å into the Si from interface 1, Si(001) under SiO₂", "note": "The stack was built round an H atom at this site, so a larger passivant may have less room than one that was there as the insulator grew.", "HSE06": 5.16, "HISS": 5.26, "r²SCAN": 5.25}], "agreement": {"margin": 0.05, "all methods": {"on_each_member's_sign": {"agree": 4, "disagree": 0}, "on_each_pair's_order": {"agree": 6, "disagree": 0}}, "HISS against HSE06": {"on_each_member's_sign": {"agree": 4, "disagree": 0}, "on_each_pair's_order": {"agree": 6, "disagree": 0}, "mean_difference": 0.0725, "mean_absolute_difference_as_percent_of_the_mean_size": 2.1, "mean_absolute_difference_in_changes_between_members_as_percent_of_their_mean_size": 3.0}, "r²SCAN against HSE06": {"on_each_member's_sign": {"agree": 4, "disagree": 0}, "on_each_pair's_order": {"agree": 6, "disagree": 0}, "mean_difference": 0.0375, "mean_absolute_difference_as_percent_of_the_mean_size": 1.9, "mean_absolute_difference_in_changes_between_members_as_percent_of_their_mean_size": 3.3}}}, {"quantity": "the energy that passivation takes up, in eV, with atoms exchanged with their elements and the Fermi level at mid-gap in Si", "methods_and_checks": ["Plane-wave PAW DFT, with waves that fade out about a cutoff of 510 eV and end at 561, the one k-point (¼, ¼, ¼) and 0.01 eV of Gaussian smearing. The meta-GGA r²SCAN and the screened hybrid HSE06 each relaxed all the atoms, at a fixed lattice. The learned potential PET-MAD proposed the forms. Each defect is in its lowest held charge, and a group such as OH is whole unless a note says otherwise. A layer's band edges are calculated apart, in the same functional on a k-mesh, and lined up by the potential at its inner atoms. They are the bulk material's, and lack a thin layer's confinement, though a monolayer's are those of the lone sheet. A crystal's have r²SCAN's shift from spin–orbit coupling, which nothing else has, and a glass's lie in the tails of its bands. Against 10 measured activation energies of H₂'s reaction with dangling bonds and of the H's loss, with zero-point terms, HSE06 was 0.35 eV off on average (16% of their size). That missed our marks, but beat predicting no change between like cases. The others' mean misses were: HISS 0.36 eV (17%), r²SCAN 0.39 eV (18%). At the Si and Ge of a channel, its barriers counted from H₂ in the gas were on average 0.33 eV too low (21%), and its energies to free an H atom 0.48 eV too high (18%). Some of the measured barriers count from H₂ dissolved in the oxide, which could move that first error by 0.1 eV (6%) either way. Those are all in Si, SiGe, SiC or SiO₂, and no other material's, passivant's or step's energy was checked. r²SCAN's anharmonic X–H stretches were on average 2.6% from 12 measured ones, some of them on free surfaces. That failed our check, as it did no better between like cases than predicting no change. Against 10 measured levels of dangling bonds at Si and SiC under SiO₂, HSE06 was 0.58 eV off on average (28% of the gap). That failed our check, as it did no better between like cases than predicting no change. On Si its +1/0 levels were on average 0.31 eV too low (28%), and its 0/−1 levels 0.13 eV too high (12%). On SiC those of a C adatom over a second-layer C, which may not be the measured centre, were 2.01 eV too high (62%). Against 46 measured levels of main-group defects in bulk crystals, placed in the middle of such stacks' channels, HSE06 gave a value for 43, and was 0.13 eV off on average (7% of the gap). That missed our marks, but beat predicting no change between like cases. Against 24 measured levels of transition metals placed likewise, HSE06 was 0.18 eV off on average (13% of the gap). That passed our check. Against 9 measured levels in insulators, which are less surely assigned, HSE06 gave a value for 7, and was 0.54 eV off on average (8% of the insulator's calculated gap), mostly too low. That missed our marks, but beat predicting no change between like cases. Against 36 measured valence offsets at insulators, HSE06 was 0.73 eV off on average (36% of their size), mostly too low. That missed our marks, but beat predicting no change between like cases. HSE06's isotropic hyperfine couplings were a median of 22% from 9 measured ones. That missed our marks, but beat predicting no change between like cases. For SiO₂ on Si(001), the HSE06 barrier for holes from Si into amorphous SiO₂, as a mean over its interfaces, is 0.74 eV (17%) under the median of 4 laboratories' measurements. For SiO₂ on Si(001), the HSE06 barrier for electrons from the valence edge of Si into amorphous SiO₂, as a mean over its interfaces, is 0.49 eV (12%) under the median of 2 laboratories' measurements."], "members": [{"member": "a dangling bond on O, backed by one Si, at H141, 3.7 Å into the amorphous SiO₂ from interface 1, Si(001) under SiO₂", "note": "At mid-gap HSE06 has the charge −1 when bare, and 0 with the passivant. The stack was built round an H atom at this site, so a larger passivant may have less room than one that was there as the insulator grew.", "HSE06": -0.4, "HISS": -0.52, "r²SCAN": -0.25}, {"member": "a dangling bond on Si, backed by three O, at H139, 3.1 Å into the amorphous SiO₂ from interface 1, Si(001) under SiO₂", "note": "The stack was built round an H atom at this site, so a larger passivant may have less room than one that was there as the insulator grew.", "HSE06": -5.73, "HISS": -6.02, "r²SCAN": -5.72}, {"member": "a dangling bond on Si, backed by three Si (a model of the Pb1 centre), at H136, 0.7 Å into the Si from interface 2, Si(001) under SiO₂", "note": "The stack was built round an H atom at this site, so a larger passivant may have less room than one that was there as the insulator grew.", "HSE06": -4.23, "HISS": -4.48, "r²SCAN": -4.26}, {"member": "a dangling bond on Si, backed by two Si and one O, at H133, 1.3 Å into the Si from interface 1, Si(001) under SiO₂", "note": "The stack was built round an H atom at this site, so a larger passivant may have less room than one that was there as the insulator grew.", "HSE06": -4.77, "HISS": -5.03, "r²SCAN": -4.8}], "agreement": {"margin": 0.05, "all methods": {"on_each_member's_sign": {"agree": 4, "disagree": 0}, "on_each_pair's_order": {"agree": 6, "disagree": 0}}, "HISS against HSE06": {"on_each_member's_sign": {"agree": 4, "disagree": 0}, "on_each_pair's_order": {"agree": 6, "disagree": 0}, "mean_difference": -0.23, "mean_absolute_difference_as_percent_of_the_mean_size": 6.1, "mean_absolute_difference_in_changes_between_members_as_percent_of_their_mean_size": 3.1}, "r²SCAN against HSE06": {"on_each_member's_sign": {"agree": 4, "disagree": 0}, "on_each_pair's_order": {"agree": 6, "disagree": 0}, "mean_difference": 0.025, "mean_absolute_difference_as_percent_of_the_mean_size": 1.5, "mean_absolute_difference_in_changes_between_members_as_percent_of_their_mean_size": 3.5}}}]}